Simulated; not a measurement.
{"formula": "TeO2", "space_group": "P4_12_12", "property": "an insulator's band gap by Slater's half-occupation idea, a semilocal stand-in for GW", "method": {"name": "the DFT-1/2 method, starting from the crystal as relaxed in r²SCAN", "program": "VASP 6.6.1; Quantum ESPRESSO 7.5 for the free atoms' tabulated potentials", "run_in": "PBEsol-1/2", "in_general": "Ferreira, Marques and Teles's method (2008) adds to PBEsol the change in an atom's potential on losing half an electron, cut off to give the widest gap. It is self-consistent, without spin–orbit coupling. Against Tran and Blaha's measured gaps (2017), ours average 0.3 eV too wide for 32 semiconductors (at worst 1.0), and too narrow for five wide-gap oxides (0.5), seven wide-gap halides (1.0), and copper(I) oxide and halides (0.9). Quantum ESPRESSO's atomic code gives that change in the potential, and VASP the levels. Our own scripts trim the change, add it to the PAW data, choose the shells and radii, and find the band edges.", "caveats": ["Its base functional and its rule for d shells were kept here partly because the alternatives overshot measured gaps further, and this crystal may have been among those compared."]}, "structure": {"cell": {"a": 4.845, "c": 7.7}, "sites": [["Te", "4a", 0.0299, 0.0299, 0], ["O", "8b", 0.1392, 0.2618, 0.1841]], "relaxed_in": "r²SCAN", "starting_structure": "a measured one from the Crystallography Open Database"}, "values": {"band_gap_in_PBEsol-1/2_in_eV": 4.16, "excess_of_the_least_direct_gap_over_the_band_gap_in_PBEsol-1/2_in_eV": 0.08}, "notes_on_the_results": {"notes": ["Band gap in PBEsol-1/2, by VASP, on the structure that r²SCAN gave: 4.16 eV, indirect, from a point near k = (0.19, 0, 0) to a point near k = (0.26, 0.26, 0). The least direct gap is 4.24 eV, at a point near k = (0.21, 0.21, 0). Here k is in the reciprocal axes of the conventional cell.", "In plain PBEsol, the valence top's projection on the atoms' orbitals is 71% O p, 13% Te s and 12% Te p. Half an electron was taken from O 2p.", "The radius was scanned on a coarser k-mesh, where plain PBEsol gives a gap of 2.94 eV. With O 2p's potential cut off at 1.06, 1.24 and 1.45 Å, the gap is 4.02, 4.19 and 4.06 eV, so 1.25 Å was taken, at the peak of a curve through those.", "With the correction, Te 5s holds 21% of the top on that mesh, short of the quarter from which a shell is corrected. Correcting it too would give 4.34 eV there, in place of 4.19. With the correction, Te 5p holds 16% of the top on that mesh, short of the quarter from which a shell is corrected. Correcting it too, with a quarter of an electron from each bonded shell, would give 3.59 eV there, in place of 4.19. That threshold is only a convention, and a like crystal may fall on its other side.", "With the correction, the projection is 59% O p, 21% Te s and 16% Te p at the valence top, and 69% Te p and 15% O s at the conduction bottom.", "Band gap in r²SCAN itself, by our DFT code in the ground state: 3.43 eV, indirect, from a point near k = (0.33, 0, 0) to a point near k = (0.24, 0.24, 0)."]}, "run_times": {"this_calculation": ["VASP, PBEsol-1/2 ground state and band-edge search, with the coarser runs that choose the correction (12 atoms, 75 k-points): 3.0 min on 16 vCPUs (Intel Xeon)."]}}